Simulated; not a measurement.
{"formula": "VMn2Co5", "space_group": "I4/mmm", "property": "electric field gradients and quadrupole couplings", "method": {"name": "r²SCAN", "program": "dft", "known_error": "In our tests on 74 crystals, none a known magnet or with a U, 83 quadrupole couplings lay typically 10% from the measured ones, but small ones can be far off, and in four salts with nearly degenerate d orbitals Fe's Mössbauer splittings were mostly 1.6 to 3 times too large."}, "notes": ["The gradients are for atoms at rest. Vzz is the tensor's principal value of largest size. A coupling is the size of eQVzz/h, for the isotope's tabulated quadrupole moment Q (Stone, IAEA, INDC(NDS)-0833, 2021). A site's number counts its element's sites in the structure's order.", "The gradients are those of the magnetic state, whose order, uneven filling of the orbitals or slight distortion can give a site a gradient or an asymmetry that the structure's symmetry forbids. Where it makes a site's atoms differ, the largest is given. An NQR line leaves out the hyperfine field of that order, which would split it.", "The remaining notes are on the crystal's structure and ground state.", "r²SCAN puts the magnetic metals Cr, Fe and Co too low in energy beside many of their compounds, so one that has been made can seem unstable, most of all where that element is among its competing phases.", "r²SCAN can give a metal moments that are too large, or that the real one lacks, and can choose the wrong order."], "caution": "Some of these results are doubtful; see the notes after them.", "structure": {"cell": {"a": 4.049, "c": 11.524}, "sites": [["V", "2a", 0, 0, 0], ["Mn", "4e", 0, 0, 0.2508], ["Co", "2b", 0, 0, 0.5], ["Co", "8g", 0, 0.5, 0.1192]], "relaxed_in": "r²SCAN", "starting_structure": "a calculated one from the Alexandria database"}, "values": {"sites": {"V": {"Vzz_1e21_V_per_m2": 0.57, "asymmetry": 0.0, "Vzz_axis": "along c", "isotope": "51V", "quadrupole_coupling_size_MHz": 0.718, "highest_NQR_line_MHz": 0.154}, "Mn": {"Vzz_1e21_V_per_m2": 0.64, "asymmetry": 0.0, "isotope": "55Mn", "quadrupole_coupling_size_MHz": 5.14, "highest_NQR_line_MHz": 1.54}, "Co1": {"Vzz_1e21_V_per_m2": 0.48, "asymmetry": 0.0, "isotope": "59Co", "quadrupole_coupling_size_MHz": 4.86, "highest_NQR_line_MHz": 1.04}, "Co2": {"Vzz_1e21_V_per_m2": -1.35, "asymmetry": 0.89, "isotope": "59Co", "quadrupole_coupling_size_MHz": 13.7, "highest_NQR_line_MHz": 2.69}}}, "ground_state": {"method": "r²SCAN", "program": "dft", "energy_above_hull_meV_per_atom": 39, "magnetic_order": "ferrimagnetic"}, "notes_on_the_results": {"notes": ["By Löwdin's projections, V's d orbitals hold 4.01 electrons, and dxy + dx²−y² − (dxz + dyz)/2 − dz² is +0.06, with z along the axis of Vzz. These counts move charge from anions to cations, so they compare only between sites with like neighbours, and to about 0.03 electron. A positive imbalance makes Vzz more positive, but uneven p orbitals, which aren't counted, often outweigh it.", "At Mn, Co1 and Co2, a coarser mesh of k-points may change the gradient by up to a quarter, or by 0.04 × 10²¹ V/m² where it is small.", "Where the asymmetry is near 1, Vzz's sign and axis say little."]}, "run_times": {"this_property": ["r²SCAN single point with electric field gradients, 2 runs (8 atoms, spin-polarised): 48 s (1,944 k-points) and 2.0 min (4,000 k-points) on 16 vCPUs (Intel Xeon).", "r²SCAN single point (8 atoms, 864 k-points, spin-polarised): 2.5 min on 4 vCPUs (Intel Xeon).", "Together these used 55 vCPU-minutes."]}}